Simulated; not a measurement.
{"formula": "Sc4NCl6", "space_group": "Pbam", "property": "plasma frequency and Fermi velocity", "method": {"name": "r²SCAN", "program": "The DFT code and BoltzTraP2 26.3.1", "known_error": "In our tests on 28 metals, its plasma frequencies missed the measured ones by 13% in the median and were mostly too high, most of all in the magnets Fe and FeSn, at 1.7 and 2.6 times the measured."}, "notes": ["BoltzTraP2 interpolated the bands from 222 irreducible k-points. The sums over the Fermi surface are at 300 K, without spin–orbit coupling. The plasma frequency is Drude's, unscreened. All electrons are taken to have one mean free path λ, which isn't calculated. Correlations that make electrons heavier are left out."], "caution": "Some of these results are doubtful; see the notes after them.", "values": {"plasma_frequency_eV": 1.71, "rms_fermi_velocity_1e5_m_per_s": 2.49, "resistivity_times_mean_free_path_1e-16_ohm_m2": 48.5, "lowest_plasma_frequency_eV": 0.49, "highest_plasma_frequency_eV": 2.88, "resistivity_times_mean_free_path_along_best_axis_1e-16_ohm_m2": 17.4, "resistivity_times_mean_free_path_along_worst_axis_1e-16_ohm_m2": 459}, "structure": {"cell": {"a": 11.726, "b": 11.917, "c": 3.495}, "sites": [["Sc", "4g", 0.1279, 0.1362, 0], ["Sc", "4h", 0.0934, 0.9151, 0.5], ["N", "2a", 0, 0, 0], ["Cl", "4g", 0.2155, 0.8053, 0], ["Cl", "4h", 0.033, 0.2595, 0.5], ["Cl", "4h", 0.2398, 0.5532, 0.5]], "relaxed_in": "r²SCAN", "starting_structure": "a calculated one from the Materials Project"}, "ground_state": {"method": "r²SCAN", "program": "dft", "energy_above_hull_meV_per_atom": 0, "magnetic_order": "none"}, "notes_on_the_results": {"notes": ["The plasma frequency is 2.88 eV along c, 0.51 along a and 0.49 along b, with a root mean square of 1.71. On their own k-mesh, these sums have 0.40 states per eV and atom at the Fermi level.", "The resistivity times λ is 17.4 × 10⁻¹⁶ Ω m² along c, 417 along a and 459 along b, with a harmonic mean of 48.5.", "Its free electrons move almost only along one direction. Such a metal often opens a gap by a Peierls distortion, which needs a larger cell or less symmetry than the relaxation allows."]}, "run_times": {"this_property": ["r²SCAN single point with band energies, 5 runs (22 atoms, 108 k-points): from 17 s (bands at 40 k-points) to 44 s (bands at 222 k-points) on 16 vCPUs (AMD EPYC), summing to 2.8 min.", "BoltzTraP2, band interpolation and Boltzmann transport, 3 runs (22 atoms, 6 bands): from 2 s (40 irreducible k-points) to 5 s (222 irreducible k-points) on 4 vCPUs (Intel Xeon), summing to 9 s.", "Together these used 45 vCPU-minutes."]}}